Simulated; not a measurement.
{"formula": "Ra2InO3Br", "space_group": "P4/nmm", "property": "electric field gradients and quadrupole couplings", "method": {"name": "r²SCAN", "program": "dft", "known_error": "In our tests on 74 crystals, 83 quadrupole couplings of various elements lay typically 10% from the measured ones, and within 25% four times in five, though small ones can be far off."}, "notes": ["The gradients are for atoms at rest. Vzz is the tensor's principal value of largest size. A coupling is the size of eQVzz/h, for the isotope's tabulated quadrupole moment Q (Stone, IAEA, INDC(NDS)-0833, 2021). A site's number counts its element's sites in the structure's order.", "Spin–orbit coupling is left out, which can move the gradients at and beside In. In our tests it moved some heavy elements' by next to nothing, and Bi's in Bi₂Se₃ by over half.", "We haven't compared a gradient at Ra1 and Ra2 with measurement, so the known error doesn't cover it.", "The remaining notes are on the crystal's structure and ground state.", "Nearly all the compounds of Ra from which the hull is built are copies of like elements' compounds, so a missing competing phase is likelier than usual.", "The gap of an oxide of Zn, Cd, In or tetravalent Sn in r²SCAN is often half the real one."], "values": {"sites": {"Ra1": {"Vzz_1e21_V_per_m2": -15.8, "asymmetry": 0.0}, "Ra2": {"Vzz_1e21_V_per_m2": -1.72, "asymmetry": 0.0}, "In": {"Vzz_1e21_V_per_m2": 1.95, "asymmetry": 0.0, "isotope": "115In", "quadrupole_coupling_size_MHz": 36.3, "highest_NQR_line_MHz": 6.06}, "O1": {"Vzz_1e21_V_per_m2": 4.34, "asymmetry": 0.0, "isotope": "17O", "quadrupole_coupling_size_MHz": 2.68, "highest_NQR_line_MHz": 0.805}, "O2": {"Vzz_1e21_V_per_m2": 9.34, "asymmetry": 0.25, "isotope": "17O", "quadrupole_coupling_size_MHz": 5.78, "highest_NQR_line_MHz": 1.71}, "Br": {"Vzz_1e21_V_per_m2": 4.81, "asymmetry": 0.0, "Vzz_axis": "along c (towards a neighbouring In)", "isotope": "79Br", "quadrupole_coupling_size_MHz": 35.9, "highest_NQR_line_MHz": 18.0}}}, "structure": {"origin_choice": 2, "cell": {"a": 4.318, "c": 16.103}, "sites": [["Ra", "2c", 0.25, 0.25, 0.0916], ["Ra", "2c", 0.25, 0.25, 0.3383], ["In", "2c", 0.25, 0.25, 0.7955], ["O", "2c", 0.25, 0.25, 0.9251], ["O", "4f", 0.75, 0.25, 0.2262], ["Br", "2c", 0.25, 0.25, 0.576]], "relaxed_in": "r²SCAN", "starting_structure": "a guess, made by putting other elements into another crystal's structure, with its cell estimated from like compounds, by learned potentials and a fit to DFT's volumes"}, "ground_state": {"method": "r²SCAN", "program": "dft", "energy_above_hull_meV_per_atom": 0, "magnetic_order": "none"}, "notes_on_the_results": {"notes": ["By Löwdin's projections, Br's p orbital along the axis of Vzz holds 1.78 electrons, and the two across it 1.79 each on average. These counts move charge from anions to cations, so they compare only between sites with like neighbours, and to about 0.03 electron. In our tests an imbalance of under 0.2 electron followed the gradient poorly."]}, "run_times": {"this_property": ["r²SCAN single point with electric field gradients (14 atoms, 144 k-points): 36 s on 4 vCPUs (Intel Xeon).", "r²SCAN single point (14 atoms, 144 k-points): 48 s on 4 vCPUs (Intel Xeon).", "Together these used 5.6 vCPU-minutes."]}}